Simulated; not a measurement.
{"material": "amorphous Hf₈₈Al₁₂ oxynitride with 50% N", "nominal_atomic_percent": {"Al": 4.7, "Hf": 34.48, "N": 30.41, "O": 30.41}, "how_its_cells_were_made": "The learned potential PET-MAD-S 1.6 cooled 6 melts of about 102 atoms (starting temperature 4300 to 4500 K) at 96 to 99 K/ps, with its pressure corrected to DFT's, to 45% of their starting temperature, and then to 300 K in a few ps. VASP, in r²SCAN+rVV10 without spin, then relaxed each glass's atoms and volume at 0 K. Springs kept the hot anions from pairing. So fast a quench leaves more disorder than a real glass has, and the composition may really crystallise or unmix.", "cell": "Number 2 of 6. One cell's values scatter about the glass's.", "atoms_in_the_cell": {"Al": 5, "Hf": 35, "N": 31, "O": 31}, "structure": {"method": "A learned potential's quench, last relaxed in r²SCAN+rVV10 by our DFT code.", "cubic_cell_side_angstrom": 10.834, "positions_angstrom": {"Al": [[9.78, 8.19, 1.5], [6.02, 4.23, 2.92], [8.02, 2.48, 2.72], [6.59, 3.2, 5.8], [3.4, 2.88, 2.13]], "Hf": [[5.61, 9.93, 6.57], [6.34, 4.75, 8.3], [7.95, 9.11, 4.3], [4.15, 8.58, 4.23], [3.15, 5.87, 3.58], [1.13, 4.21, 9.1], [9.14, 6.04, 3.95], [6.05, 6.36, 4.98], [7.61, 10.51, 0.88], [9.13, 6.15, 9.76], [0.32, 3.51, 4.17], [6.65, 7.27, 1.92], [4.08, 5.85, 0.07], [2.57, 0.85, 4.88], [0.21, 9.18, 7.66], [1.99, 1.12, 10.55], [9.33, 2.79, 10.51], [4.11, 1.99, 8.22], [5.93, 2.49, 0.35], [5.9, 7.93, 9.4], [3.28, 4.12, 6.01], [0.73, 1.43, 7.55], [2.91, 9.28, 9.16], [4.48, 10.52, 0.73], [0.89, 5.37, 1.26], [10.51, 0.73, 2.4], [5.68, 0.84, 3.77], [0.44, 8.89, 4.42], [7.77, 0.77, 8.16], [3.52, 6.84, 7.56], [2.16, 8.55, 1.69], [9.44, 3.75, 7.09], [9.11, 1.09, 5.42], [8.37, 7.93, 7.27], [0.68, 6.08, 6.39]], "N": [[1.8, 4.9, 4.89], [1.82, 7.94, 8.0], [10.47, 7.94, 6.11], [2.42, 9.98, 0.27], [9.7, 7.88, 3.32], [2.18, 7.82, 3.91], [4.57, 8.7, 7.97], [2.14, 2.43, 8.96], [9.52, 2.26, 3.66], [9.67, 0.08, 7.3], [4.01, 6.54, 5.66], [4.28, 10.54, 5.05], [6.05, 0.87, 1.72], [6.12, 9.48, 10.74], [10.3, 2.64, 8.75], [7.18, 9.19, 2.52], [6.61, 2.73, 3.98], [7.2, 0.09, 5.14], [3.68, 1.75, 0.71], [4.96, 7.04, 3.07], [7.43, 6.66, 8.48], [7.55, 1.49, 10.06], [4.8, 5.93, 8.88], [10.0, 4.98, 5.47], [6.04, 8.4, 5.27], [2.26, 5.06, 7.53], [10.41, 4.68, 10.69], [7.22, 5.69, 3.23], [10.72, 2.51, 6.05], [7.92, 2.39, 6.79], [2.79, 2.07, 6.46]], "O": [[9.72, 10.41, 4.15], [2.74, 6.46, 1.62], [3.96, 9.54, 2.4], [8.76, 1.43, 1.47], [5.78, 0.86, 7.61], [8.08, 7.15, 5.39], [8.08, 4.3, 9.4], [4.72, 4.59, 4.24], [10.42, 5.44, 8.08], [0.98, 9.91, 2.65], [1.22, 1.65, 3.53], [1.24, 10.37, 5.81], [2.31, 4.87, 10.56], [2.09, 4.04, 2.43], [8.59, 7.17, 0.63], [9.59, 9.9, 1.1], [1.33, 10.62, 8.75], [10.44, 4.96, 2.77], [6.0, 6.46, 0.24], [6.97, 4.9, 6.28], [7.25, 9.46, 7.95], [4.74, 4.09, 1.58], [0.49, 7.43, 1.01], [7.24, 3.54, 1.5], [3.89, 1.94, 3.58], [3.75, 7.8, 10.45], [9.74, 8.02, 8.8], [5.24, 3.27, 9.45], [3.9, 0.32, 9.36], [0.31, 1.75, 0.65], [5.13, 3.42, 6.89]]}}, "density": {"method": "The volume that VASP's r²SCAN+rVV10 gave after the learned potential's quench.", "known_error": "It was 4% from the measured density (root mean square) in 45 oxide glasses and dense films.", "g_per_cm3": 9.55}, "thermal_conductivity": {"method": "Calculated by the harmonic theory of Allen and Feldman, in r²SCAN+rVV10 without spin, by our plane-wave PAW DFT code. That relaxed the cell's atoms again at its volume, to 0.003 eV/Å, and found its force constants by perturbation theory, at 500 eV and Γ. They were interpolated to 4×4×4 wavevectors, with the long-ranged forces of the Born charges. A mode's diffusivity sums its couplings to the others by the heat flux, and we gave that sum's delta function a Gaussian's standard deviation of 1.2 meV, which is four spacings of the lower half of the modes. The modes have Bose–Einstein statistics, and the structure is frozen at every temperature. Anharmonicity, the long free paths of sound waves, any electrons' heat and a film's interfaces are left out.", "known_error": "It usually reads low, and it failed its check on films. For about 55 bulk oxide glasses at room temperature, it gave a median 0.8 of the measured value, and 0.65 to 1.1 for eight in ten. About a quarter of those were measured as diffusivities, which we multiplied by our own heat capacities. For 19 oxide and nitride films the median was 0.8 too, but that range was 0.5 to 1.6, and it predicted the changes between one laboratory's films no better than assuming none. In–Zn and In–Ga–Zn oxides read 0.45 to 0.75, and no oxide of Hf or Zr could be checked. Other temperatures are nearly unchecked, and the cold values can be much lower still, as Si₃N₄'s was at 100 K.", "at_300_k_w_per_m_k": 0.826, "along_x_y_and_z_at_300_k_w_per_m_k": [0.845, 0.843, 0.79], "by_temperature_w_per_m_k": {"100 K": 0.389, "150 K": 0.54, "200 K": 0.663, "250 K": 0.757, "300 K": 0.826, "400 K": 0.916, "500 K": 0.967, "600 K": 0.998}}, "dielectric_response": {"method": "Perturbation theory in r²SCAN+rVV10 by our DFT code, on a shifted 2×2×2 mesh, with the ions' part from the harmonic modes at Γ. One soft mode can dominate that part in a cell.", "known_error": "These weren't themselves checked against measurements. In 356 oxide cells both constants were a median 2% above those of a method in VASP, whose static constant erred by about 25% against measured oxides. That one was 1.6 to 1.8 times too high for five of nine films with much La or Zr, and only 0.4 to 0.6 of the four highest measured constants, those of Nb₂O₅, SrTa₂O₆, LaLuO₃ and a bismuth borate.", "electronic_dielectric_constant": 5.86, "static_dielectric_constant": 22.7, "mean_born_charges_e": {"Al": 3.07, "Hf": 4.81, "N": -3.26, "O": -2.66}}, "run_times": ["r²SCAN+rVV10 relaxation, perturbation theory with a field and Allen–Feldman sums in our DFT code (102 atoms): 961 s on 16 vCPUs (AMD EPYC)."]}